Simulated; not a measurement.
{"formula": "HgP2", "space_group": "P4_32_12", "property": "point defect", "of": {"defect": "N on P's site", "site": ["P", "8b", 0.0181, 0.0192, 0.6257]}, "method": {"name": "r²SCAN supercell at one k-point, searched from several starting structures in PBEsol, corrected for its size, and set against HSE06's band edges", "program": "VASP 6.6.1, with our DFT code for the band edges and the permittivity, and pydefect 0.10.1 for the correction"}, "notes": ["N₂ is taken as no richer than at 1000 K and 1 bar, and all else is at 0 K.", "An electron that might trap itself beside it wasn't sought. Only the nearest neighbours are listed, so longer bonds may be left out.", "The remaining notes are on the crystal's structure and ground state.", "The gap in r²SCAN is typically 20 to 30% too narrow, by our tests."], "caution": "Some of these results are doubtful; see the notes after them.", "values": {"host_band_gap_eV": 1.82, "stable_charges": null, "transition_levels": null, "formation_energy_with_fermi_level_at_valence_band_top_eV": {"0": 1.92}, "formation_energy_with_fermi_level_in_mid_gap_eV": 1.92, "growth_for_these_energies": {"favours_the_defect": "most", "chemical_potentials_from_elements_at_0_K_eV": {"N": -1.03, "P": -0.01}, "in_equilibrium_with": ["elemental Hg", "N₂ gas at 1000 K and 1 bar"]}}, "structure": {"cell": {"a": 5.291, "c": 19.747}, "sites": [["Hg", "8b", 0.1294, 0.3486, 0.2047], ["P", "8b", 0.0181, 0.0192, 0.6257], ["P", "8b", 0.1892, 0.708, 0.4343]], "relaxed_in": "r²SCAN", "starting_structure": "a guess, made by putting other elements into another crystal's structure, and relaxing or resizing it with learned potentials"}, "ground_state": {"method": "r²SCAN", "program": "our DFT code", "energy_above_hull_meV_per_atom": null, "magnetic_order": "none"}, "notes_on_the_results": {"notes": ["Charges from +2 to −2 were calculated, in a supercell of 96 atoms whose images lie 10.6 Å apart. There, at one mean-value k-point, away from Γ, VASP relaxed 19 defect structures with PBEsol, and then, with r²SCAN, the best at each charge that the defect held. A relaxation stops, often at its first step in the second functional, once it is predicted to gain under 4 meV more in the first or 8 meV in the second, and that gain is counted. One that runs out of steps may have up to 50 meV left. The size correction (after Kumagai and Oba) uses a static permittivity of 15.4 to 15.8 by axis. Of two sites it is on the one that is lowest at a charge of 0, by 0.30 eV in PBEsol. Its other charges were started only there, and on another site its levels may differ.", "Aligned by the mean electrostatic potential, HSE06's valence-band top lies 0.25 eV below r²SCAN's, and its conduction-band bottom 0.20 eV above r²SCAN's, whose gap is 1.37 eV with the supercell's settings. These values leave out spin–orbit coupling, which hardly changes the ground state's gap. Unless it is said below, a deep level stays put while those edges move, so its depth changes by that edge's shift.", "It isn't known whether the defect can turn positive.", "At a charge of 0, it has 2 P at 1.68 Å, where P had 2 P at 2.17 to 2.21 Å and 2 Hg at 2.61 Å (of which 2 Hg are now 3.08 Å away), and lies 0.3 Å off the site. At a charge of −2, it has 2 P at 1.67 Å and 1 Hg at 2.67 Å, where P had 2 P at 2.17 to 2.21 Å and 2 Hg at 2.61 Å (of which 1 Hg is now 3.09 Å away), and lies 0.7 Å off the site, and one Hg atom has moved 1.2 Å towards the defect's site.", "At a charge of +2 it or the atoms near it can rearrange, but the best such structure that was found seems to miss being stable by 0.29 eV (which isn't settled) where it comes nearest: it has 2 P at 1.64 Å, where P had 2 P at 2.17 to 2.21 Å and 2 Hg at 2.61 Å (of which 2 Hg are now 3.03 to 3.77 Å away), and lies 0.8 Å off the site.", "At a charge of −2 the defect can capture a hole from the valence-band top, which frees 1.30 eV. Its luminescence isn't settled, since its level (−1/−2) turns on whether one of its orbitals moves with a band edge, which is in doubt, so these numbers are only for information. The atoms then move, by 9.6 amu^½ Å in mass-weighted distance, and give 0.26 eV to phonons, so the emission peaks at 1.05 eV. By the forces that set off that motion, the phonons' mean energy is 16 meV, and so the Huang–Rhys factor is 16. That makes the band 0.15 eV wide at half its height in the cold, and 0.27 eV at 300 K. The two states' parabolas cross 1.1 eV up, which is the classical barrier to capture without light. Any error in HSE06's gap passes into these energies. This capture is at the level (−1/−2), 1.30 eV above the valence-band top and 0.51 eV below the conduction-band bottom. That isn't among the levels above, since the state at a charge of −1 seems to miss being stable by 0.33 eV (which isn't settled) where it comes nearest. In that state, with one unpaired electron and 40% of the atoms' spin on one Hg and two P, it has 2 P at 1.67 Å, where P had 2 P at 2.17 to 2.21 Å and 2 Hg at 2.61 Å (of which 2 Hg are now 2.83 to 3.05 Å away), and lies 0.5 Å off the site.", "This method gives each carrier all of its band edge's move from r²SCAN to HSE06, or none of it, though a carrier may really take a part. Carriers in a wide orbital are given all of it, which raises the calculated state by 0.5 eV at a charge of +2, 0.2 eV at +1 and 0.2 eV at −1, and may be too much. So the energy at a charge of +2 or +1 turns on that, and isn't settled. That leaves the list of stable charges unsettled.", "The energy at a charge of −2 turns on whether one of its orbitals shifts with a band edge from r²SCAN to HSE06, so neither that nor its levels are settled. Whether a charge more negative than 0 is stable isn't known, since that turns on an energy that this method can't give.", "These numbers aren't settled, and are only for information. The charges that came out stable are 0 and −2. With the Fermi level at the valence-band top, the formation energy came out at 2.21 eV at a charge of +2, 2.01 eV at +1, 3.87 eV at −1 and 5.17 eV at −2. Counted from the valence-band top, the runs put the level (0/−2) at 1.63 eV.", "Another form of this crystal is 3 meV per atom lower, so this one may be unstable to a distortion that this supercell can't hold."], "on_the_method": {"known_error": "This sort of defect wasn't checked systematically, but donors' levels deeper than 0.1 eV were 0.4 eV from measured ones on average, and anion vacancies' 0.6 eV; formation energies were 0.5 eV off for Schottky and Frenkel pairs, nearly all in halides, and a like calculation of neutral oxygen vacancies was 0.8 eV off."}}, "run_times": {"this_property": ["Our DFT code, r²SCAN single point (24 atoms, 18 k-points): 10 s on 4 vCPUs (AMD EPYC).", "Our DFT code, HSE06 single point with band energies (24 atoms, 36 k-points, bands at 2 k-points): 2.8 min on 32 vCPUs (Intel Xeon).", "Our DFT code, r²SCAN single point with band energies (24 atoms, 36 k-points, bands at 4 k-points): 19 s on 4 vCPUs (AMD EPYC).", "Our DFT code, r²SCAN DFPT Γ-point phonons, permittivity and Born charges with their ground state (24 atoms, 50 k-points, further k-points of its own for the field's response): 3.1 min on 16 vCPUs (AMD EPYC).", "pydefect, finite-size charge corrections, 20 runs: 2 to 3 s each on 4 vCPUs, summing to 41 s.", "Its runs, timed or not, include those on the perfect crystal, and any on an element, but not those behind its hull of competing phases."]}}